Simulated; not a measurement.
{"formula": "CuGe", "space_group": "P6_3/mmc", "property": "Bader charges", "method": {"name": "r²SCAN, with Bader's analysis of the density", "program": "our DFT code", "known_error": "In our tests on over 100 crystals, our DFT code's and VASP's mean charges of an element differed by 0.01 e in the median, and by about 0.3 e at most, in perchlorates, where our DFT code's match a calculation with all the electrons."}, "notes": ["A Bader charge is not an oxidation state: in a salt it's usually smaller, and in an alloy it also counts how the atoms share the space.", "Our own script averages the atoms' charges, and gives any maximum of the density on a bond between two like atoms of a non-metal or metalloid to those atoms.", "Electrons between the atoms, as in an electride, count as an atom's unless the density has a maximum there."], "structure": {"cell": {"a": 3.797, "c": 4.887}, "sites": [["Cu", "2a", 0, 0, 0], ["Ge", "2c", "1/3", "2/3", 0.25]], "relaxed_in": "r²SCAN", "starting_structure": "a calculated one from the Alexandria database"}, "values": {"mean_charges_e": {"Cu": -0.08, "Ge": 0.08}, "mean_basin_volumes_Å3": {"Cu": 12.8, "Ge": 17.7}}, "ground_state": {"method": "r²SCAN", "program": "our DFT code", "energy_above_hull_meV_per_atom": 119, "magnetic_order": "none"}, "run_times": {"this_property": ["Our DFT code, r²SCAN single point with Bader charges (4 atoms, 4,200 k-points): 17 s on 4 vCPUs (AMD EPYC)."]}}